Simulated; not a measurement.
{"formula": "Hf3Ti", "space_group": "Imm2", "property": "Bader charges", "method": {"name": "r²SCAN, with Bader's analysis of the density", "program": "our DFT code", "known_error": "In our tests on over 100 crystals, our DFT code's and VASP's mean charges of an element differed by 0.01 e in the median, and by about 0.3 e at most, in perchlorates, where our DFT code's match a calculation with all the electrons."}, "notes": ["Sites are numbered by element in the order of the structure's list, and are given only where an element's atoms differ by 0.05 e or more.", "A Bader charge is not an oxidation state: in a salt it's usually smaller, and in an alloy it also counts how the atoms share the space.", "Our own script averages the atoms' charges, and gives any maximum of the density on a bond between two like atoms of a non-metal or metalloid to those atoms.", "Electrons between the atoms, as in an electride, count as an atom's unless the density has a maximum there.", "The values leave out spin–orbit coupling."], "structure": {"cell": {"a": 3.15, "b": 9.89, "c": 5.432}, "sites": [["Hf", "2a", 0, 0, 0], ["Hf", "4d", 0, 0.2456, 0.3427], ["Ti", "2b", 0, 0.5, 0.0124]], "relaxed_in": "r²SCAN", "starting_structure": "a calculated one from the Alexandria database"}, "values": {"mean_charges_e": {"Hf": -0.16, "Ti": 0.49}, "charges_of_unlike_sites_e": {"Hf1": -0.2, "Hf2": -0.15}, "mean_basin_volumes_Å3": {"Hf": 22.9, "Ti": 15.9}}, "ground_state": {"method": "r²SCAN", "program": "our DFT code", "energy_above_hull_meV_per_atom": 42, "magnetic_order": "none"}, "notes_on_the_results": {"notes": ["The remaining notes are on the crystal's structure and ground state.", "Another structure of this formula, one from OQMD in space group P6_3/mmc, lies 9 meV per atom below the crystal."]}, "run_times": {"this_property": ["Our DFT code, r²SCAN single point with Bader charges (4 atoms, 3,000 k-points): 1.9 min on 4 vCPUs (Intel Xeon)."]}}